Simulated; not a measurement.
{"formula": "Sr2La2O5", "space_group": "Cmce", "property": "large polarons", "method": {"name": "r²SCAN, by Fröhlich's model and Feynman's solution of it, from the band masses, the Born charges and the vibrations at Γ", "program": "dft", "known_error": "In our tests on six simple semiconductors and halides, the electrons' coupling lay within 20% of the value that follows from measurements in five (listed by Devreese, arXiv:cond-mat/0004497) and was half of it in CuCl (whose measured phonon we took from memory), and holes, edges of d or f bands and compounds of Pb, Bi or Po weren't tested."}, "notes": ["Masses are in electron masses, at the polar phonons' energy from each band edge, and α is the Fröhlich coupling. The model leaves out short-range forces, which can trap a carrier whatever its α.", "Here k is in the reciprocal vectors of the cell that is given.", "The remaining notes are on the crystal's structure and ground state.", "The gap in r²SCAN is typically 20 to 30% too narrow, by our tests."], "structure": {"cell": {"a": 12.277, "b": 6.821, "c": 6.858}, "sites": [["Sr", "8d", 0.2063, 0, 0], ["La", "8f", 0, 0.1673, 0.667], ["O", "4a", 0, 0, 0], ["O", "16g", 0.13, 0.1585, 0.3481]], "relaxed_in": "r²SCAN", "starting_structure": "a calculated one from the Alexandria database"}, "values": {"electron_frohlich_coupling": 3.84, "electron_polaron_binding_meV": 233, "electron_polaron_mass_m_e": 4.1, "hole_frohlich_coupling": null, "hole_polaron_binding_meV": null, "hole_polaron_mass_m_e": null, "mean_longitudinal_polar_phonon_meV": 57}, "ground_state": {"method": "r²SCAN", "program": "dft", "energy_above_hull_meV_per_atom": 60, "magnetic_order": "none"}, "notes_on_the_results": {"notes": ["ε∞ is 4.23 and ε₀ is 30.1, and 1/ε∞ − 1/ε₀, as a mean over directions, is 0.202. The longitudinal polar modes that screen most lie between 36 and 68 meV.", "Electrons, at the zone-boundary point k = (1, 0, 0): the conductivity mass is 1.3, and α uses ⟨√m⟩² = 1.5. Summed over the polar modes, α is 3.84, and with a mean phonon of 57 meV the length √(ħ/2mω) is 6.7 Å. The polaron is bound by 233 meV, and its mass is 4.1. With the band's anisotropy, the coupling is taken to add to the polaron's mass as α = 4.47 would in a round band. By direction and band, the masses run from about 0.81 to 4.2 or more, so one mass stands for them only roughly.", "Holes, at Γ: the conductivity mass is 1.9, and α uses ⟨√m⟩² = 2.4, over 2 bands. Summed over the polar modes, α is 4.89, and with a mean phonon of 57 meV the length √(ħ/2mω) is 5.2 Å. The polaron is bound by 302 meV, and its mass is 20. With the band's anisotropy, the coupling is taken to add to the polaron's mass as α = 6.57 would in a round band. The bands' mixing, which is left out, would make the polaron heavier. By direction and band, the masses run from about 0.52 to 6.7 or more, so one mass stands for them only roughly. The polaron's mass is unsure, since at so strong a coupling it rises steeply with any error in α, and the carrier may trap itself. None of these numbers for the holes counts as a value, since in r²SCAN another valley at the zone-boundary point k = (1, 0, 0), or a flat stretch of the band, lies within 0.05 eV of their edge, and the model leaves that out."]}, "run_times": {"this_property": ["r²SCAN DFPT Γ-point phonons, permittivity and Born charges with their ground state (18 atoms, 36 k-points, further k-points of its own for the field's response): 26 s on 16 vCPUs (AMD EPYC).", "r²SCAN single point with band energies, 2 runs (18 atoms, 36 k-points, bands at 56 k-points): 11 to 13 s each on 16 vCPUs (Intel Xeon).", "r²SCAN single point with band energies, 2 runs (18 atoms, 36 k-points, bands at 4 k-points): 16 s each on 4 vCPUs (Intel Xeon).", "Together these used 15 vCPU-minutes."]}}